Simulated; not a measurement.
{"formula": "ZrNb2B6", "space_group": "P6/mmm", "property": "orbital make-up of the electronic states", "method": {"name": "r²SCAN, with Löwdin's projections of the states", "program": "our DFT code", "known_error": "In our tests on 61 crystals, our DFT code and VASP agreed within 0.05 eV on a centre and 1 point on a share nine times in ten, but another choice of orbitals often changes a share by 10 to 60% of itself, and typically moves a centre by 0.1 eV, or by 0.3 for an early metal's d and 0.7 for a metal's p."}, "notes": ["Our DFT code projects the states on free atoms' orbitals, made orthogonal by Löwdin's method, and our own script averages over energy, so counts and shares are approximate.", "A shell's centre is the mean energy of the middle 80% of its filled states, over all its element's atoms, and its marks are the means around their 10% and 90% points. Its count includes its share of the bonds, so a formally empty shell has one too.", "Energies are from the Fermi level, and states are counted down to −17 eV. A shell may have gaps between its marks, so its centre is a mean and needn't be a level. Weight in a distant band can pull a mark far out, and the centre too.", "Densities of states are of both spins, and are converged to about 5%, except beside narrow peaks and in dips. Those at the Fermi level are averaged over about 0.1 eV, so beside a steep edge they take in its tail.", "The rest of the states lies in shells that aren't named, such as most elements' outer s, or in no orbital, as between the atoms. Most metals' empty p shells aren't projected on, so their neighbours' counts and shares take in part of that weight."], "structure": {"cell": {"a": 5.41, "c": 3.393}, "sites": [["Zr", "1a", 0, 0, 0], ["Nb", "2c", "1/3", "2/3", 0], ["B", "6k", 0.3357, 0, 0.5]], "relaxed_in": "r²SCAN", "starting_structure": "a calculated one from the Alexandria database"}, "values": {"filled_shells": {"Zr 4d": {"electrons_per_atom": 3.0, "centre_eV": -4.52, "lower_mark_eV": -10.1, "upper_mark_eV": -1.2}, "Nb 4d": {"electrons_per_atom": 4.1, "centre_eV": -4.29, "lower_mark_eV": -9.6, "upper_mark_eV": -0.8}, "B 2p": {"electrons_per_atom": 2.5, "centre_eV": -5.82, "lower_mark_eV": -10.3, "upper_mark_eV": -3.1}}, "states_at_the_fermi_level_per_eV_per_atom": 0.25, "mean_states_per_eV_per_atom_in_ranges_from_the_fermi_level": {"−1.5 to 0 eV": 0.16, "−0.3 to 0 eV": 0.24, "0 to 0.3 eV": 0.31, "0 to 1.5 eV": 0.39}, "shares_at_the_fermi_level_percent": {"Nb 4d": 60, "B 2p": 23, "Zr 4d": 14, "the rest": 3}, "states_at_the_fermi_level_per_eV_per_atom_of_its_element": {"Zr 4d": 0.32, "Nb 4d": 0.69, "B 2p": 0.086}}, "ground_state": {"method": "r²SCAN", "program": "our DFT code", "energy_above_hull_meV_per_atom": 8, "magnetic_order": "none"}, "notes_on_the_results": {"notes": ["Within 1.5 eV of the Fermi level the density of states, per eV and atom and averaged over about 0.1 eV, is highest (0.50) at +1.10 eV. Within 1.5 eV of the Fermi level it is lowest (0.049) at the lower end of that range.", "The remaining notes are on the crystal's structure and ground state.", "Another structure of this formula, one from our own calculations in space group P6/mmm too but with its atoms arranged differently, lies 7 meV per atom below the crystal."]}, "run_times": {"this_property": ["Our DFT code, r²SCAN single point with density of states (9 atoms, 704 k-points, 3,724-point k-mesh for the density of states): 20 s on 4 vCPUs (AMD EPYC)."]}}